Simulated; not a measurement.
{"formula": "La2Ir2Al", "space_group": "C2/c", "property": "Mössbauer parameters", "of": {"nucleus": "193Ir"}, "method": {"name": "r²SCAN", "program": "dft", "known_error": "These runs use's own PAW data, which differ from the ground state's."}, "notes": ["Spin–orbit coupling is left out, which can move the gradients at and beside Ir. In our tests it moved some heavy elements' by next to nothing, and Bi's in Bi₂Se₃ by over half.", "Where the asymmetry is near 1, the signs and Vzz's axis say little."], "structure": {"cell": {"a": 10.195, "b": 5.772, "c": 7.816, "beta": 103.38}, "sites": [["La", "8f", 0.1472, 0.1454, 0.1475], ["Ir", "8f", 0.1321, 0.3646, 0.5065], ["Al", "4e", 0, 0.613, 0.25]], "relaxed_in": "r²SCAN", "starting_structure": "a calculated one from the Alexandria database"}, "values": {"sites": {"Ir": {"isomer_shift_mm_per_s": 1.63, "quadrupole_splitting_mm_per_s": 6.24, "Vzz_1e21_V_per_m2": 36.3, "asymmetry": 0.85, "Vzz_axis": "at 85° to its shortest bond (to Al)"}}}, "ground_state": {"method": "r²SCAN", "program": "dft", "energy_above_hull_meV_per_atom": 0, "magnetic_order": "none"}, "notes_on_the_results": {"notes": ["The parameters are for atoms at rest. Velocities are for the γ ray of 73 keV. The splitting has the sign of eQVzz, for the ground level's tabulated quadrupole moment Q of +751 mb (Stone, IAEA, INDC(NDS)-0833, 2021).", "By Löwdin's projections in the DFT code, Ir's d orbitals hold 8.12 electrons, and dxy + dx²−y² − (dxz + dyz)/2 − dz² is −0.11, with z along the axis of Vzz. These counts move charge from anions to cations, so they compare only between sites with like neighbours, and to about 0.03 electron. A positive imbalance makes Vzz more positive, but uneven p orbitals, which aren't counted, often outweigh it.", "The isomer shift is against Ir metal, from the density at the nucleus by a straight line that is fitted to the measured shifts of 7 sites. So few sites make the known error itself unsure, and five of them are complex ions, which we calculated in salts of our own choice."]}, "run_times": {"this_property": ["r²SCAN single point with electric field gradients (10 atoms, 1,764 k-points): 52 s on 16 vCPUs (Intel Xeon).", "r²SCAN single point with electric field gradients on a coarser k-mesh as a check (10 atoms, 847 k-points): 3.5 min on 4 vCPUs (Intel Xeon).", "r²SCAN single point (10 atoms, 400 k-points): 20 s on 16 vCPUs (AMD EPYC).", "Together these used 33 vCPU-minutes."]}}